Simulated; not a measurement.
{"formula": "V3S", "space_group": "P4_2/nbc", "property": "thermal expansion", "method": {"name": "the quasi-harmonic approximation to first order (Grüneisen's relation), by finite displacements in r²SCAN", "program": "The DFT code for the forces and stresses, with our own scripts for the phonons and their sums", "known_error": "In our test of r²SCAN on 24 metals, mostly elements, the mean coefficient near 300 K was typically 10% from the measured one, and nine in ten were within 27%, while along an axis r²SCAN and PBEsol differed by up to 7 × 10⁻⁶/K in seven metals, and by 17 in a layered one."}, "notes": ["The phonons are frozen waves at 3 special wavevectors, in supercells of up to 128 atoms, with the crystal pulled and pushed by up to 0.8%.", "The modes and the stiffness are kept as at 0 K, so above 300 K a real crystal's coefficient usually rises further than these do.", "The full quasi-harmonic approximation, which lets the crystal soften as it swells and here, as a simplification, takes each frequency as a straight line in the strain, is no surer than the first order.", "The listed modes are at the volume of 0 K, and their Grüneisen parameters are for pressure from all sides. A single mode's is less sure than a group's, above all at a low frequency.", "In a metal the axes are much less sure than their mean.", "Left out are defects, melting and other changes of phase, and any anharmonicity beyond the modes' shift with strain.", "In our test the first-order coefficient in plain r²SCAN was 15% too low for Ti, and 11% for Cu.", "A mean coefficient is over the directions, and at one temperature unless a range is named. The bulk moduli are Reuss's bound. Those at 0 and 300 K are the static lattice's at those temperatures' volumes, so they have only the softening that comes from swelling. The modes are grouped by frequency, and their Grüneisen parameters are weighted by heat capacity. Those, the thermal pressures and any compliances are at the volume of 0 K with zero-point motion, and the mean coefficient is the thermal pressure over three times the modulus there.", "Wavevectors q are in the reciprocal axes of the conventional cell."], "structure": {"origin_choice": 2, "cell": {"a": 9.277, "c": 4.624}, "sites": [["V", "8h", 0.6026, 0.25, 0], ["V", "8j", 0.0471, 0.0471, 0.25], ["V", "8j", 0.6603, 0.6603, 0.25], ["S", "8i", 0.541, 0.25, 0.5]], "relaxed_in": "r²SCAN", "starting_structure": "a calculated one from the Materials Project"}, "values": {"mean_linear_expansion_at_300_K_1e-6_per_K": 8.2, "expansion_by_axis_at_300_K_1e-6_per_K": {"a": 6.7, "b": 6.7, "c": 11.1}, "thermal_pressure_by_axis_at_300_K_MPa_per_K": {"a": 4.8, "b": 4.8, "c": 5.9}, "compliances_at_0_K_per_TPa": {"S11 + S12": 3.0, "S13": -1.3, "S33": 4.0}, "mean_linear_expansion_by_temperature_1e-6_per_K": {"100 K": 3.6, "200 K": 7.0, "300 K": 8.2, "400 K": 8.7, "500 K": 9.0, "700 K": 9.3, "1000 K": 9.6, "1300 K": 9.8}, "mean_linear_expansion_from_300_to_1000_K_1e-6_per_K": 9.2, "fully_quasi_harmonic_expansion_at_300_K_1e-6_per_K": 8.5, "electrons_part_of_expansion_1e-6_per_K": 0.1, "mean_gruneisen_parameter_at_300_K": 1.74, "mean_frequency_by_third_of_the_modes_cm-1": {"lowest": 163, "middle": 245, "highest": 368}, "gruneisen_parameter_by_third_of_the_modes": {"lowest": 1.6, "middle": 1.8, "highest": 1.9}, "part_of_mean_expansion_by_third_of_the_modes_1e-6_per_K": {"lowest": 2.6, "middle": 2.9, "highest": 2.6}, "thermal_pressure_at_300_K_MPa_per_K": 5.1, "zero_point_swelling_percent_of_volume": 0.53, "volume_at_300_K_Å3_per_atom": 12.56, "density_at_300_K_g_per_cm3": 6.11, "static_bulk_modulus_GPa": 213, "bulk_modulus_at_0_K_GPa": 208, "bulk_modulus_at_300_K_GPa": 205, "heat_capacity_at_constant_pressure_at_300_K_J_per_K_mol_atoms": 22.5, "specific_heat_at_300_K_J_per_g_K": 0.487, "electrons_part_of_heat_capacity_J_per_K_mol_atoms": 0.5, "calculated_wavevectors": [{"at": "X", "percent_of_zone": 25.0, "modes_as_cm-1_and_gruneisen_parameter": [[60, 1.4], [60, 1.4], [83, 1.6], [83, 1.6], [102, 1.4], [102, 1.4], [119, 1.9], [119, 1.9], [141, 1.4], [141, 1.4], [142, 1.3], [142, 1.3], [156, 1.4], [156, 1.4], [157, 1.6], [157, 1.6], [159, 1.3], [159, 1.3], [170, 1.33], [170, 1.33], [186, 1.52], [186, 1.52], [190, 1.43], [190, 1.43], [194, 1.71], [194, 1.71], [198, 1.6], [198, 1.6], [205, 1.81], [205, 1.81], [210, 1.81], [210, 1.81], [214, 1.53], [214, 1.53], [215, 1.43], [215, 1.43], [225, 1.59], [225, 1.59], [227, 1.93], [227, 1.93], [228, 1.83], [228, 1.83], [241, 2.12], [241, 2.12], [243, 1.62], [243, 1.62], [244, 2.02], [244, 2.02], [246, 1.94], [246, 1.94], [251, 1.9], [251, 1.9], [262, 1.7], [262, 1.7], [265, 1.7], [265, 1.7], [269, 1.75], [269, 1.75], [271, 1.84], [271, 1.84], [277, 1.93], [277, 1.93], [284, 1.94], [284, 1.94], [285, 1.72], [285, 1.72], [288, 1.98], [288, 1.98], [299, 1.77], [299, 1.77], [305, 1.97], [305, 1.97], [312, 2.08], [312, 2.08], [329, 1.94], [329, 1.94], [332, 2.08], [332, 2.08], [364, 1.89], [364, 1.89], [385, 2.02], [385, 2.02], [410, 1.78], [410, 1.78], [419, 1.9], [419, 1.9], [427, 1.85], [427, 1.85], [428, 1.78], [428, 1.78], [433, 1.75], [433, 1.75], [442, 1.79], [442, 1.79], [449, 1.71], [449, 1.71]]}, {"at": "q = (1/2, 0, 1/4)", "percent_of_zone": 50.0, "modes_as_cm-1_and_gruneisen_parameter": [[90, 1.5], [90, 1.5], [103, 1.6], [103, 1.6], [113, 1.4], [113, 1.4], [144, 1.3], [144, 1.3], [150, 1.3], [150, 1.3], [158, 1.5], [158, 1.5], [161, 1.5], [161, 1.5], [168, 1.6], [168, 1.6], [169, 1.7], [169, 1.7], [175, 1.55], [175, 1.55], [177, 1.54], [177, 1.54], [192, 1.72], [192, 1.72], [197, 1.51], [197, 1.51], [199, 1.66], [199, 1.66], [205, 1.63], [205, 1.63], [210, 1.81], [210, 1.81], [216, 1.83], [216, 1.83], [218, 1.91], [218, 1.91], [220, 1.68], [220, 1.68], [221, 1.96], [221, 1.96], [226, 1.59], [226, 1.59], [233, 1.9], [233, 1.9], [239, 1.78], [239, 1.78], [248, 2.1], [248, 2.1], [249, 1.94], [249, 1.94], [250, 1.82], [250, 1.82], [255, 1.84], [255, 1.84], [261, 1.82], [261, 1.82], [265, 1.64], [265, 1.64], [274, 1.76], [274, 1.76], [275, 2.04], [275, 2.04], [277, 1.92], [277, 1.92], [280, 1.85], [280, 1.85], [284, 1.88], [284, 1.88], [291, 1.94], [291, 1.94], [300, 1.97], [300, 1.97], [324, 2.0], [324, 2.0], [330, 2.0], [330, 2.0], [339, 1.97], [339, 1.97], [357, 1.96], [357, 1.96], [396, 1.93], [396, 1.93], [402, 1.84], [402, 1.84], [409, 1.82], [409, 1.82], [418, 1.75], [418, 1.75], [429, 1.86], [429, 1.86], [433, 1.75], [433, 1.75], [439, 1.79], [439, 1.79], [443, 1.7], [443, 1.7]]}, {"at": "R", "percent_of_zone": 25.0, "modes_as_cm-1_and_gruneisen_parameter": [[119, 1.4], [119, 1.4], [132, 1.4], [132, 1.4], [139, 1.2], [139, 1.2], [153, 1.6], [153, 1.6], [155, 1.5], [155, 1.5], [164, 1.4], [164, 1.4], [164, 1.5], [164, 1.5], [166, 1.6], [166, 1.6], [170, 1.59], [170, 1.59], [174, 1.67], [174, 1.67], [182, 1.75], [182, 1.75], [190, 1.7], [190, 1.7], [193, 1.69], [193, 1.69], [201, 1.74], [201, 1.74], [204, 1.74], [204, 1.74], [208, 1.88], [208, 1.88], [210, 1.88], [210, 1.88], [216, 2.06], [216, 2.06], [227, 1.81], [227, 1.81], [230, 1.94], [230, 1.94], [232, 1.87], [232, 1.87], [234, 1.99], [234, 1.99], [239, 1.84], [239, 1.84], [242, 1.65], [242, 1.65], [248, 1.93], [248, 1.93], [252, 1.69], [252, 1.69], [252, 2.02], [252, 2.02], [254, 1.99], [254, 1.99], [256, 1.97], [256, 1.97], [262, 1.74], [262, 1.74], [264, 2.02], [264, 2.02], [272, 1.91], [272, 1.91], [284, 1.92], [284, 1.92], [288, 1.87], [288, 1.87], [290, 2.04], [290, 2.04], [293, 1.91], [293, 1.91], [325, 1.9], [325, 1.9], [341, 1.95], [341, 1.95], [344, 1.9], [344, 1.9], [345, 1.99], [345, 1.99], [399, 1.94], [399, 1.94], [402, 1.85], [402, 1.85], [407, 1.88], [407, 1.88], [409, 1.66], [409, 1.66], [432, 1.72], [432, 1.72], [433, 1.67], [433, 1.67], [434, 1.89], [434, 1.89], [435, 1.73], [435, 1.73]]}]}, "measured": ["Measured on V3S (I-42m): volume 12.86 Å³/atom (diffraction)."], "ground_state": {"method": "r²SCAN", "program": "dft", "energy_above_hull_meV_per_atom": 32, "magnetic_order": "none"}, "notes_on_the_results": {"notes": ["As a check, a set that samples the zone more coarsely (2 special wavevectors, in supercells of up to 64 atoms) gives a mean coefficient of 8.2 × 10⁻⁶/K and a mean Grüneisen parameter of 1.73, both at 300 K. Along an axis the two sets' coefficients differ by up to 0.1 × 10⁻⁶/K. Both sets were chosen by the learned potential PET-OMAD, which gives 9.1 × 10⁻⁶/K for the mean coefficient at 300 K, on a structure that the potential relaxed and DFT didn't.", "In the coarser set of wavevectors, the Grüneisen parameters of the groups of modes differ by up to 0.01, and their mean frequencies by up to 1%.", "No mode at these wavevectors has a negative Grüneisen parameter.", "In DFT the crystal has no imaginary mode at the wavevectors that were calculated for these numbers, near the volume that zero-point motion gives it. The electrons are smeared by 0.25 eV, which can hide an instability that comes from states near the Fermi level. The crystal is stable throughout the zone in the learned potential PET-OMAD, on a structure that the potential relaxed and DFT didn't. But in the learned potentials PET-MAD and PET-OMat, which relax the structure in place of DFT, the crystal has imaginary modes of 98i and 61i cm⁻¹ at rest or under a slight strain. None of the distortions that DFT tried, which a separate search in learned potentials chose and which were frozen in with nothing relaxed, lowers its energy by as much as 0.3 meV per atom. If it has a very soft mode after all, so few wavevectors miss what that adds.", "A separate calculation of its harmonic spectrum, by frozen waves, found no imaginary mode at its own wavevectors."]}, "run_times": {"this_property": ["The learned potential PET-OMAD, relaxation, and quasi-harmonic phonons in supercells (32-atom unit cell): 2.7 min on 16 vCPUs (AMD EPYC).", "The learned potential PET-MAD, relaxation, and quasi-harmonic phonons in supercells (32-atom unit cell): 4.4 min on 16 vCPUs (AMD EPYC).", "The learned potential PET-OMat, relaxation, and quasi-harmonic phonons in supercells (32-atom unit cell): 2.4 min on 16 vCPUs (AMD EPYC).", "The learned potential PET-MAD, search for soft phonons and shears in small supercells, with nothing relaxed (32-atom unit cell, 6 irreducible q-points): 60 s on 4 vCPUs (AMD EPYC).", "The learned potential PET-OMat, search for soft phonons and shears in small supercells, with nothing relaxed (32-atom unit cell, 6 irreducible q-points): 35 s on 4 vCPUs (AMD EPYC).", "r²SCAN single point, 211 runs: from 17 s (32 atoms, 216 k-points) to 6.8 min (128 atoms, 16 k-points) on 16 vCPUs (AMD EPYC), summing to 11 h.", "r²SCAN single point, 18 runs (32 atoms, 90 k-points): 42 to 78 s each on 4 vCPUs (AMD EPYC), summing to 18 min.", "Together these used 182 vCPU-hours."]}}